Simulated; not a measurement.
{"formula": "CoGe13Si17P", "space_group": "P1", "property": "magnetic ground state among collinear orders", "method": {"name": "r²SCAN", "program": "dft", "known_error": "On insulators without a U in our tests, it told rightly whether a magnet has a net moment or is an antiferromagnet in 124 of 135, missed measured ordered moments by 0.4 μB on average, and gave an order to 9 of 22 that really have none. Its competing phases and elements may have used any of our builds. Put on one zero, their energies agreed within 0.13 meV per atom in nine of ten, but about one magnetic run in fifty ended in another state."}, "notes": ["The moments are spins alone, and a site's is that within a sphere whose radius is about 0.4 of its atom's shortest bond.", "A label such as Si6 counts that element's sites, in the structure's order.", "r²SCAN puts the magnetic metals Cr, Fe and Co too low in energy beside many of their compounds, so one that has been made can seem unstable, most of all where that element is among its competing phases."], "caution": "Some of these results are doubtful; see the notes after them.", "structure": {"cell": {"a": 6.779, "b": 10.288, "c": 10.273, "alpha": 81.1, "beta": 70.92, "gamma": 83.66}, "sites": [["Co", "1a", 0.0101, 0.002, -0.002], ["Ge", "1a", 0.0252, 0.5104, 0.495], ["Ge", "1a", 0.0255, 0.3794, 0.8814], ["Ge", "1a", 0.0322, 0.1222, 0.6344], ["Ge", "1a", 0.1369, 0.191, 0.0283], ["Ge", "1a", 0.1468, 0.085, 0.3896], ["Ge", "1a", 0.1548, 0.334, 0.6412], ["Ge", "1a", 0.5229, 0.695, 0.4372], ["Ge", "1a", 0.5199, 0.1913, 0.9436], ["Ge", "1a", 0.5266, 0.5694, 0.8128], ["Ge", "1a", 0.5297, 0.0668, 0.3071], ["Ge", "1a", 0.6506, 0.1418, 0.7036], ["Ge", "1a", 0.6537, 0.2777, 0.3253], ["Ge", "1a", 0.6555, 0.653, 0.1951], ["Si", "1a", 0.0282, 0.7558, 0.7456], ["Si", "1a", 0.0264, 0.8825, 0.3655], ["Si", "1a", 0.0278, 0.265, 0.2506], ["Si", "1a", 0.033, 0.6401, 0.1167], ["Si", "1a", 0.1479, 0.7145, 0.5115], ["Si", "1a", 0.1513, 0.8467, 0.1266], ["Si", "1a", 0.1507, 0.5865, 0.8886], ["Si", "1a", 0.1539, 0.4668, 0.2583], ["Si", "1a", 0.1555, 0.9466, 0.7797], ["Si", "1a", 0.5229, 0.8286, 0.056], ["Si", "1a", 0.5227, 0.4495, 0.1835], ["Si", "1a", 0.5244, 0.9393, 0.6845], ["Si", "1a", 0.5283, 0.3195, 0.5635], ["Si", "1a", 0.6508, 0.5203, 0.5772], ["Si", "1a", 0.651, 0.3955, 0.9566], ["Si", "1a", 0.6587, 0.7754, 0.8248], ["Si", "1a", 0.6578, 0.8956, 0.4509], ["P", "1a", 0.6629, 0.017, 0.0728]], "relaxed_in": "r²SCAN", "starting_structure": "a calculated one from the Open Quantum Materials Database"}, "values": {"magnetic_order": "antiferromagnetic", "kind_of_order_is_decided_in_this_method": true, "net_moment_μB_per_formula_unit": 0.0, "site_moments_μB": {"Co": [1.36, -1.36], "Si6": [0.05, -0.05]}, "list_of_orders": [{"order": "the ground state's order (spins opposed in all of the Co–Co pairs at 6.78 Å and half at 10.28 Å)", "energy_meV_per_magnetic_atom": -31}, {"order": "spins opposed in all of the Co–Co pairs at 6.78 Å and none at 10.28 Å", "energy_meV_per_magnetic_atom": -27}, {"order": "spins opposed in all of the Co–Co pairs at 6.78 Å and all at 10.28 Å", "energy_meV_per_magnetic_atom": -16.5}, {"order": "spins opposed in none of the Co–Co pairs at 6.78 Å and half at 10.28 Å", "energy_meV_per_magnetic_atom": -2.9}, {"order": "parallel spins", "energy_meV_per_magnetic_atom": 0}]}, "ground_state": {"method": "r²SCAN", "program": "dft", "energy_above_hull_meV_per_atom": 88}, "notes_on_the_results": {"notes": ["By their coarse meshes of k-points, the list's energies can be several meV off.", "Spins are opposed in all of the Co–Co pairs at 6.78 Å. The spins form alternating (110) layers, 5.6 Å apart. With its spins parallel, the net moment is 2.00 μB per formula unit, which counts the spin outside the spheres too.", "This is the lowest state found from 16 collinear starts. The list's distances and energies, per Co, are from rougher runs with fewer k-points, on one structure close to the final one. With the two compared states relaxed and with the full k-points, this state lies 33 meV per Co below parallel spins. The list leaves out further states, from +4.9 up.", "Calculated moments can open a gap as narrow as this crystal's in one that is really a metal, as r²SCAN's do in TaSe₂, though a real gap may also be wider."]}}